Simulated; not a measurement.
{"formula": "Ga3AsSe3", "space_group": "Cm", "property": "relaxed structure and formation energy", "method": {"name": "r²SCAN+rVV10", "program": "dft", "known_error": "On compounds with a large volume per atom in our tests, it missed measured formation enthalpies by 0.06 eV per atom and volumes by 1.7% on average. Its competing phases and elements may have used one too. Put on one zero, their energies agreed within 0.13 meV per atom in nine of ten, but about one magnetic run in fifty ended in another state."}, "notes": ["A learned potential took the relaxation's first steps, and DFT finished it. No distortion of lower symmetry was looked for, except any that an order of spins or orbitals brings, so the crystal may be unstable against one.", "The hull is built from a list of measured and predicted phases of these elements, in the same method. Most of those were relaxed by a learned potential and then loosely by DFT, which in a few left the potential's cell as it was.", "A label such as Ga1 counts that element's sites, in the structure's order.", "The formation energy is relative to α-Ga, grey As and trigonal Se."], "caution": "Some of these results are doubtful; see the notes after them.", "values": {"formation_energy_eV_per_atom": -0.612, "energy_above_hull_meV_per_atom": 10, "cohesive_energy_eV_per_atom": 3.51, "band_gap_eV": 0.79, "gap_is_direct": false, "least_direct_gap_eV": 0.85, "density_g_per_cm3": 5.13, "volume_Å3_per_atom": 24.09, "magnetic_order": "none", "dimensions_of_bonding": 3, "is_polar": true, "nearest_neighbours_Å": {"Ga–Se": 2.33, "Ga–As": 2.43}, "neighbours": {"Ga1": "2 Se at 2.34 and 2.48 Å and 2 As at 2.43 Å [GaSe₂As₂ tetrahedron, angles 104 to 116°]", "Ga2 and Ga3": "3 Se at 2.33 to 2.48 Å and 1 As at 2.43 to 2.46 Å [GaSe₃As tetrahedron, angles 103 to 119°]", "As": "4 Ga (3 at 2.43 and 1 at 2.46 Å)", "Se1": "2 Ga at 2.33 and 2.34 Å (101° apart)", "Se2 and Se3": "3 Ga at 2.42 to 2.48 Å"}, "shortest_distances_of_other_pairs_Å": {"Ga–Ga": 3.61}, "lowest_mixture_of_other_formulas": [{"formula": "Ga2Se3", "space_group": "Cc", "share_of_atoms": 0.714, "formation_energy_eV_per_atom": -0.694, "structure_is_from": "the Materials Project"}, {"formula": "GaAs", "space_group": "F-43m", "share_of_atoms": 0.286, "formation_energy_eV_per_atom": -0.441, "structure_is_from": "the Materials Project"}], "energy_above_that_mixture_meV_per_atom": 10}, "measured": ["Measured on Ga2.25As0.75Se2.25 (alloy, sphalerite, F-43m): band gap 1.7 eV (conductivity and Hall vs temperature)."], "structure": {"cell": {"a": 12.975, "b": 3.88, "c": 6.787, "beta": 99.2}, "sites": [["Ga", "2a", 0, 0, 0], ["Ga", "2a", 0.2313, 0, 0.7664], ["Ga", "2a", 0.4937, 0, 0.5056], ["As", "2a", 0.4231, 0, 0.8157], ["Se", "2a", 0.1821, 0, 0.0816], ["Se", "2a", 0.6821, 0, 0.5427], ["Se", "2a", 0.9213, 0, 0.3095]], "relaxed_in": "r²SCAN+rVV10", "before_relaxation": {"source": "a calculated one, made by putting other elements into a structure from the Materials Project or the Crystallography Open Database and relaxing it with the learned potential PET-OMat", "space_group": "Cm", "cell": {"a": 13.248, "b": 3.966, "c": 6.947, "beta": 98.92}, "sites": [["Ga", "2a", 0, 0, 0], ["Ga", "2a", 0.2313, 0, 0.7679], ["Ga", "2a", 0.4961, 0, 0.5094], ["As", "2a", 0.4235, 0, 0.8182], ["Se", "2a", 0.1807, 0, 0.0791], ["Se", "2a", 0.6838, 0, 0.5473], ["Se", "2a", 0.9253, 0, 0.3143]]}}, "notes_on_the_results": {"notes": ["Through its 2 As and 2 Se, Ga1 shares corners with 9 Ga (Ga–Se/As–Ga 101 to 113°). Through its 1 As and 3 Se, Ga2 shares corners with 8 Ga (Ga–Se/As–Ga 101 to 113°). Through its 1 As and 3 Se, Ga3 shares corners with 9 Ga (Ga–Se/As–Ga 103 to 113°).", "Another structure of this formula, one built by analogy in space group Pmn2_1, lies 1 meV per atom below the crystal, which counts as a tie, and has nearly the same volume.", "No moments survive from a start with parallel spins.", "The band gap is indirect, from a point near k = (0.8, 0, −0.14) to Γ. The least direct gap lies at Γ. Here k is in the reciprocal axes of the conventional cell.", "At its size, the gap in r²SCAN+rVV10 is typically 20 to 40% too narrow, by our tests, and can be under half the real one."]}, "run_times": {"relaxation_and_ground_state": ["The learned potential PET-MAD, first guess at the structure, which DFT may not use (7 atoms): 15 s on 4 vCPUs (AMD EPYC).", "r²SCAN+rVV10 single point, 2 runs (7 atoms): 22 s (60 k-points, spin-polarised) and 23 s (240 k-points) on 4 vCPUs (AMD EPYC).", "r²SCAN+rVV10 relaxation (7 atoms, 120 k-points, 6 steps): 9 s on 16 vCPUs (AMD EPYC).", "r²SCAN+rVV10 single point with band energies (7 atoms, 128 k-points, bands at 226 k-points): 14 s on 16 vCPUs (AMD EPYC).", "r²SCAN+rVV10 single point with band energies, 2 runs (7 atoms, 128 k-points): 17 s (bands at 10 k-points) and 23 s (bands at 21 k-points) on 4 vCPUs (AMD EPYC).", "Together these used 13 vCPU-minutes."]}}